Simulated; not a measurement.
{"formula": "ZnO", "space_group": "P6_3mc", "property": "point defect", "of": {"defect": "interstitial N"}, "method": {"name": "HSE06 supercell at one k-point, with the atoms relaxed from where r²SCAN left them after a search in PBEsol, and corrected for its size, with r²SCAN's changes of energy in a larger supercell of 140 atoms", "program": "VASP 6.6.1, with our DFT code for the band gap and the permittivities, and pydefect 0.10.1 for the correction", "known_error": "This sort of defect wasn't checked systematically, but donors' levels deeper than 0.1 eV were 0.3 eV from measured ones on average, and anion vacancies' 0.5 eV; those tests had no larger supercell and no relaxation in the hybrid. This method failed a later check on impurities of many sorts, though it would have passed without the cases in Ge. It missed 11 of 52 measured levels, and we allowed at most a fifth. With each missed one put at a band edge, it was off by 17% of the gap on average, and a guess of mid-gap by 24%. That leaves out 54 more, which it hadn't settled or hadn't been run for. Of the 33 in hosts other than Ge it missed 2, and was off by 9%, against that guess's 24%."}, "notes": ["Charges from +3 to −3 were calculated, in a supercell of 72 atoms whose images lie 9.7 Å apart. There, at one mean-value k-point, away from Γ, VASP relaxed 25 defect structures with PBEsol, and then, with r²SCAN, the best at each charge that the defect held. A relaxation stops, often at its first step in the second functional, once it is predicted to gain under 4 meV more in the first or 8 meV in the second, and that gain is counted. One that runs out of steps may have up to 50 meV left. The size correction (after Kumagai and Oba) uses a static permittivity of 8.8 to 9.7 by axis.", "Each charge's spin was chosen at a k-point that splits degenerate levels, and in PBEsol unless another came close there, so a higher one may be the true one. Only its likeliest places were calculated, so a lower one may have been missed. Only the nearest neighbours are listed, so longer bonds may be left out.", "The remaining notes are on the crystal's structure and ground state.", "The gap of an oxide of Zn, Cd, In or tetravalent Sn in r²SCAN is often half the real one."], "caution": "Some of these results are doubtful; see the notes after them.", "values": {"host_band_gap_eV": 2.53, "stable_charges": [3, 1, 0], "further_charges_may_be_stable": true, "transition_levels": [{"charges": "+3/+1", "above_valence_band_eV": 0.25, "below_conduction_band_eV": 2.27}, {"charges": "+1/0", "above_valence_band_eV": 1.93, "below_conduction_band_eV": 0.6}], "capture_of_a_carrier": {"charge_before": 0, "captures": "hole", "zero_phonon_line_eV": 1.93, "relaxation_energy_eV": 1.08, "mean_phonon_energy_meV": 97, "huang_rhys_factor": 11.2, "classical_barrier_to_nonradiative_capture_eV": 0.17, "emission_peak_if_radiative_eV": 0.85, "emission_width_at_300_K_eV": 0.78}}, "structure": {"cell": {"a": 3.235, "c": 5.212}, "sites": [["Zn", "2b", "1/3", "2/3", 0], ["O", "2b", "1/3", "2/3", 0.3795]], "relaxed_in": "r²SCAN", "starting_structure": "a measured one from the Crystallography Open Database"}, "ground_state": {"method": "r²SCAN", "program": "our DFT code", "energy_above_hull_meV_per_atom": 0, "magnetic_order": "none"}, "notes_on_the_results": {"notes": ["VASP then relaxed the perfect cell and seven of the defect's structures in HSE06, on the same lattice. The perfect cell's atoms hardly moved. The valence-band top is the perfect cell's highest level, moved by r²SCAN's step from its k-point to the true top, and the gap of 2.5 eV is HSE06's by our DFT code.", "With r²SCAN, VASP also relaxed the states that are stable or nearly so in a larger supercell, of 140 atoms whose images lie 12.4 Å apart, and corrected them likewise. That changed their energies by −0.30 eV at +3, −0.07 eV at +2, −0.12 eV at +1 and −0.08 eV at 0. HSE06 wasn't run in that cell, and its energies at those charges are given the same changes.", "As the Fermi level rises through the gap, the defect's charge goes from +3 to +1, then 0. (+3/+1) lies 0.25 eV above the valence-band top and 2.27 eV below the conduction-band bottom. It takes more than one electron at once (negative U), and there the charge +2 lies 0.31 eV higher. (+1/0) lies 1.93 eV above the valence-band top and 0.60 eV below the conduction-band bottom. No negative state was found to be stable in the gap.", "Counting from the valence-band top, the study from r²SCAN's energies, in the same gap, has (+3/+1) at 0.13 eV; (+1/0) at 1.96 eV.", "At a charge of 0, with one unpaired electron and 68% of the atoms' spin on one N, it has 1 O at 1.35 Å, and one O atom has moved 0.8 Å away from it. At a charge of +1, with two unpaired electrons and 84% of the atoms' spin on one N and one O, it has 1 O at 1.26 Å, and one O atom has moved 0.7 Å away from it. At a charge of +3, it has 2 O at 1.25 Å, and one Zn atom has moved 1.2 Å away from it.", "The defect's own relaxation in HSE06 gained 0.06 eV at +3, 0.02 eV at +2, 0.03 eV at +1, 0.01 eV at 0, 0.02 eV at −1, 0.02 eV at −2 and 0.02 eV at −3.", "At a charge of 0 the defect can capture a hole from the valence-band top, which frees 1.93 eV. The atoms then move, by 2.4 amu^½ Å in mass-weighted distance, and give 1.08 eV to phonons, so the emission peaks at 0.85 eV. Of that relaxation, 0.27 eV is the correction for the cell's size, mostly for the ions' polarisation beyond it. The motion and its forces are only those within the cell. By the forces that set off that motion, the phonons' mean energy is 97 meV, and so the Huang–Rhys factor is 11. That makes the band 0.76 eV wide at half its height in the cold, and 0.78 eV at 300 K. The two states' parabolas cross 0.17 eV up, which is the classical barrier to capture without light. Any error in HSE06's gap passes into these energies. Stiff modes rule the phonons' mean energy, so the Huang–Rhys factor is a lower bound. In our one test, HSE06 put the emission of C in GaN 0.6 eV too low.", "That near the valence-band top, and at so high a charge, (+3/+1) may not lie in the gap at all, given the error of the correction for the cell's size. The search stops at a charge of +3, though the defect has more electrons to lose. So a level may be missing where the Fermi level is low.", "HSE06 often makes so wide a gap too narrow, by a few tenths of an eV or, in the widest, by over 2 eV, so levels may lie further from one edge or both than is given, and one just inside the true gap may be missed.", "The functionals r²SCAN, HSE06 and DD-RSH-CAM agree that this defect can turn positive (a donor level), and that it is stable at a charge of +3, +1 and 0. A level counts here however deep it is, and needn't dope the crystal. Further charges may be stable in each. Of the levels that can be compared, (+3/+1) differs most: r²SCAN, HSE06 and DD-RSH-CAM put it 5%, 10% and 30% of the way up their gaps, and differ by 25% of the gap. These results aren't independent: each hybrid starts from r²SCAN's structures and spins and tries no other charge, and r²SCAN takes HSE06's band edges.", "Across a series of dopants between the atoms in this crystal, r²SCAN and HSE06 agree on the trend of the levels that both give as values. Among 7 dopants, 15 pairs of those levels have the same charges and lie at least 5% of the gap apart in some functional, and both put 15 of these pairs in the same order. That leaves out any level that one of them doesn't settle, on which they may agree less. On whether a dopant can turn positive, negative, both or neither anywhere in the gap, they agree for 7 of the 7 whose stable charges both give. DD-RSH-CAM has too few of those levels to be compared."]}, "run_times": {"this_property": ["Our DFT code, r²SCAN single point (4 atoms, 245 k-points): 4 s on 4 vCPUs (Intel Xeon Platinum 8488C).", "Our DFT code, HSE06 single point with band energies (4 atoms, 405 k-points, bands at 1 k-point): 16 s on 16 vCPUs (AMD EPYC).", "Our DFT code, r²SCAN single point with band energies (4 atoms, 486 k-points, bands at 4 k-points): 6 s on 4 vCPUs (Intel Xeon Platinum 8488C).", "Our DFT code, r²SCAN DFPT Γ-point phonons, permittivity and Born charges with their ground state (4 atoms, 600 k-points, further k-points of its own for the field's response): 44 s on 4 vCPUs (Intel Xeon).", "pydefect, finite-size charge corrections, 41 runs: 1 to 8 s each on 4 vCPUs, summing to 1.7 min.", "Its runs, timed or not, include those on the perfect crystal, and the semilocal search for the defect's structures."]}}